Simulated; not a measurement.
{"formula": "Na2AgInI6", "space_group": "R3", "property": "electric field gradients and quadrupole couplings", "method": {"name": "r²SCAN+rVV10", "program": "dft", "known_error": "In our tests on 74 crystals, 83 quadrupole couplings of various elements lay typically 10% from the measured ones, and within 25% four times in five, though small ones can be far off."}, "notes": ["The gradients are for atoms at rest. Vzz is the tensor's principal value of largest size. A coupling is the size of eQVzz/h, for the isotope's tabulated quadrupole moment Q (Stone, IAEA, INDC(NDS)-0833, 2021). A site's number counts its element's sites in the structure's order.", "Spin–orbit coupling is left out, which can move the gradients at and beside In and I. In our tests it moved some heavy elements' by next to nothing, and Bi's in Bi₂Se₃ by over half.", "The remaining notes are on the crystal's structure and ground state.", "r²SCAN+rVV10 puts Cu's and Ag's filled d levels too high, so such a compound's gap is typically 1 to 2 eV too narrow, and can close.", "With spin–orbit coupling a gap in r²SCAN+rVV10 is usually too narrow, so it needn't be nearer the real one than the gap without."], "caution": "The crystal's structure or ground state is in some doubt; see the notes after the results.", "values": {"sites": {"Na1": {"Vzz_1e21_V_per_m2": 0.179, "asymmetry": 0.0, "isotope": "23Na", "quadrupole_coupling_size_MHz": 0.449, "highest_NQR_line_MHz": 0.225}, "Na2": {"Vzz_1e21_V_per_m2": 0.07, "asymmetry": 0.0, "isotope": "23Na", "quadrupole_coupling_size_MHz": 0.175, "highest_NQR_line_MHz": 0.088}, "Ag": {"Vzz_1e21_V_per_m2": 13.4, "asymmetry": 0.0}, "In": {"Vzz_1e21_V_per_m2": 0.96, "asymmetry": 0.0, "isotope": "115In", "quadrupole_coupling_size_MHz": 18.0, "highest_NQR_line_MHz": 3.0}, "I1": {"Vzz_1e21_V_per_m2": 25.2, "asymmetry": 0.78, "Vzz_axis": "at 49° to its shortest bond (to Ag)", "isotope": "127I", "quadrupole_coupling_size_MHz": 419, "highest_NQR_line_MHz": 115}, "I2": {"Vzz_1e21_V_per_m2": 42.3, "asymmetry": 0.18, "Vzz_axis": "towards a neighbouring In", "isotope": "127I", "quadrupole_coupling_size_MHz": 704, "highest_NQR_line_MHz": 210}}}, "structure": {"cell": {"a": 7.749, "c": 20.93}, "sites": [["Na", "3a", 0, 0, 0], ["Na", "3a", 0, 0, 0.4822], ["Ag", "3a", 0, 0, 0.2091], ["In", "3a", 0, 0, 0.8021], ["I", "9b", -0.0031, 0.6966, 0.8937], ["I", "9b", 0.0321, 0.3422, 0.3955]], "relaxed_in": "r²SCAN+rVV10", "starting_structure": "a calculated one from the Alexandria database"}, "ground_state": {"method": "r²SCAN+rVV10", "program": "dft", "energy_above_hull_meV_per_atom": 33, "magnetic_order": "none"}, "notes_on_the_results": {"notes": ["By Löwdin's projections, I1's p orbital along the axis of Vzz holds 1.66 electrons, and the two across it 1.87 each on average; I2's p orbital along the axis of Vzz holds 1.59 electrons, and the two across it 1.92 each on average. These counts move charge from anions to cations, so they compare only between sites with like neighbours, and to about 0.03 electron. In our tests such counts followed large changes of a gradient, but not always those of about 10%.", "The remaining notes are on the crystal's structure and ground state.", "Started from a learned potential's guess instead, DFT relaxes the crystal into another form, with space group R3 and 35.61 Å³ per atom, which is 9 meV per atom lower, and which the energy above the hull doesn't count."]}, "run_times": {"this_property": ["r²SCAN+rVV10 single point with electric field gradients (10 atoms, 5×5×5 k-mesh): 40 s on 4 vCPUs (Intel Xeon).", "r²SCAN+rVV10 single point (10 atoms, 5×5×5 k-mesh): 77 s on 4 vCPUs (Intel Xeon).", "Together these used 7.8 vCPU-minutes."]}}